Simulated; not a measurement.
{"material": "amorphous Si₄₄B₃₅Al₂₁ oxide", "family": "silicate glasses and oxynitrides", "design": {"base": "Si", "second": "Al", "second_percent": 21, "third": "B", "third_percent": 35, "fourth": null, "fourth_percent": 0, "nitrogen": 0}, "nominal_atomic_percent": {"Al": 7.72, "B": 12.87, "O": 63.24, "Si": 16.18}, "method": "One cell of this glass, which learned potentials quenched from the melt and DFT then relaxed. One cell's values scatter about the glass's. Springs kept the hot anions from pairing. So fast a quench leaves more disorder than a real glass has, and the composition may really crystallise or unmix. VASP then calculated the cells in r²SCAN+rVV10 at one k-point, without spin. A cell counts as relaxed if no force is over 0.15 eV/Å. A learned potential proposes how the ions follow a strain or a field, and directions in which it slides are pinned. That can leave one cell's modulus a fifth too high. The moduli are Voigt's averages, an upper bound. Neighbours are counted within 1.32 times the cation's usual distance to its three nearest anions, and their means are over the cations. The mean bond length averages each kind of bond's median. The formation energy is from the elements' crystals and molecules, whose runs had their own cutoff and k-meshes, with no correction. The electrons' responses are plain r²SCAN's. The spectrum is of independent electrons on a finer mesh, with the empty bands raised by HSE06's shift. Tauc's line is fitted where α is 30,000 to 200,000 per cm, and no gap is given where it ends well below the cells' lowest transitions. The index is at 633 nm, from ε∞ in a finite field, with that spectrum's dispersion.", "check_against_measurements": {"summary": "Against measurements on dense films and bulk glasses of oxides and oxynitrides, this method's mean error, and its root-mean-square error in a change, were: density 1% low and 5% (45 cases); Young's modulus 18% low and 21% (29 cases); index 1% high and 3% (34 cases); dielectric constant κ 3% low and 37% (76 cases); Tauc gap 13% low and 23% (31 cases, and 1 with no value). Over amorphous materials of all sorts, they were 1% high and 2% for 50 bond lengths, and 1% high and 13% for 53 coordination numbers. No formation energy or thermal conductivity was compared.", "properties": {"density": {"bar": "met", "least_change_taken_as_resolved": "12%"}, "Young's modulus": {"bar": "missed, with an error in a change of 21% (23% among films), against a bar of 11% and 64% for predicting no change", "least_change_taken_as_resolved": "26%"}, "refractive index": {"bar": "missed, with an error in a change of 4.1% among films, against a bar of 3.5% and 19% for predicting no change", "least_change_taken_as_resolved": "7%"}, "dielectric constant κ": {"bar": "missed, with an error in a change of 37% (45% among films), against a bar of 15% and 90% for predicting no change", "least_change_taken_as_resolved": "57%"}, "Tauc gap": {"bar": "missed, with an error in a change of 23%, against a bar of 9% and 39% for predicting no change", "least_change_taken_as_resolved": "26%"}, "mean bond length": {"bar": "missed, with an error in a change of 2.7% among films, against a bar of 2% and 22% for predicting no change", "least_change_taken_as_resolved": "4%"}, "mean coordination number": {"bar": "missed, with an error in a change of 13% (15% among films), against a bar of 10% and 69% for predicting no change", "least_change_taken_as_resolved": "17%"}}}, "atoms_in_the_cell": {"Al": 7, "B": 13, "O": 62, "Si": 16}, "density_g_per_cm3": 2.206, "youngs_modulus_gpa": 58.644, "mean_coordination": 3.694, "mean_bond_length_angstrom": 1.573, "formation_energy_ev_per_atom": -2.832, "static_dielectric_constant": 4.178, "refractive_index": 1.494, "tauc_gap_ev": 7.269, "bulk_modulus_gpa": 35.768, "shear_modulus_gpa": 23.902, "electronic_dielectric_constant": 2.208, "hse06_gap_between_levels_at_gamma_ev": 6.108, "failures": [], "structure_from_the_learned_potential": {"cubic_cell_side_angstrom": 11.021, "positions_angstrom": {"Al": [[2.223, 0.759, 10.559], [6.773, 10.366, 9.57], [7.894, 0.079, 5.478], [5.641, 3.895, 2.196], [6.904, 7.567, 8.822], [4.483, 5.069, 8.074], [0.16, 0.189, 3.406]], "B": [[1.83, 6.278, 0.212], [10.924, 4.874, 7.491], [10.913, 2.159, 9.975], [8.974, 1.111, 8.819], [9.115, 9.838, 2.286], [5.812, 6.827, 6.406], [3.453, 6.01, 2.299], [3.046, 8.709, 6.948], [4.763, 0.821, 9.553], [2.602, 10.532, 2.026], [0.899, 2.914, 4.418], [6.691, 4.815, 9.264], [2.523, 7.173, 8.998]], "O": [[7.827, 4.463, 8.664], [6.863, 6.069, 10.08], [0.752, 10.318, 7.36], [3.593, 1.365, 9.641], [8.505, 7.463, 8.306], [1.941, 7.213, 10.201], [7.894, 7.136, 1.281], [10.791, 6.178, 7.88], [4.885, 6.267, 5.592], [10.793, 8.536, 9.046], [0.444, 1.832, 3.807], [0.221, 10.17, 4.783], [7.818, 1.568, 4.667], [6.251, 10.763, 6.09], [2.963, 7.993, 5.835], [0.362, 4.166, 4.103], [3.721, 3.926, 7.063], [7.459, 3.717, 6.14], [9.869, 4.099, 7.104], [1.148, 4.327, 7.474], [6.191, 3.527, 3.784], [3.878, 9.774, 7.091], [8.237, 0.127, 9.378], [2.263, 8.365, 8.151], [5.828, 6.449, 7.738], [2.636, 6.432, 1.27], [5.489, 0.455, 8.445], [5.499, 8.79, 4.019], [1.025, 1.944, 10.657], [10.326, 3.406, 10.056], [1.901, 2.887, 5.366], [9.277, 5.487, 0.016], [2.361, 5.488, 5.475], [3.29, 0.394, 1.05], [7.04, 8.73, 10.364], [5.492, 4.265, 9.232], [3.355, 6.286, 8.527], [4.325, 5.024, 2.162], [10.292, 1.204, 9.221], [10.37, 3.761, 1.668], [7.974, 9.656, 4.471], [10.256, 8.371, 6.494], [6.144, 9.182, 8.288], [3.354, 6.796, 3.448], [5.551, 8.481, 1.457], [5.482, 10.939, 2.35], [6.689, 7.792, 6.056], [0.874, 5.318, 0.116], [8.76, 3.862, 3.839], [9.714, 8.582, 2.528], [9.905, 5.978, 2.861], [9.681, 10.984, 2.536], [7.7, 7.204, 3.782], [9.289, 10.863, 6.508], [5.14, 2.409, 1.363], [5.528, 0.329, 10.699], [6.994, 4.582, 1.244], [3.344, 9.547, 2.611], [1.342, 10.77, 2.175], [8.38, 2.022, 7.979], [1.706, 10.266, 9.922], [7.896, 9.762, 1.578]], "Si": [[10.597, 9.971, 6.216], [2.301, 4.109, 6.349], [1.002, 9.519, 8.728], [7.511, 3.123, 4.586], [7.069, 8.571, 0.938], [5.402, 10.265, 7.286], [4.949, 9.423, 2.662], [8.94, 7.215, 2.772], [10.026, 7.611, 7.91], [8.4, 3.541, 7.439], [7.75, 5.662, 0.413], [4.918, 0.884, 1.197], [6.99, 8.435, 4.591], [10.534, 4.469, 0.229], [3.382, 6.617, 5.034], [10.098, 4.354, 3.154]]}}, "structure_relaxed_by_dft": {"cubic_cell_side_angstrom": 11.005, "positions_angstrom": {"Al": [[2.218, 0.769, 10.585], [6.747, 10.339, 9.561], [7.893, 0.086, 5.486], [5.667, 3.891, 2.175], [6.892, 7.546, 8.817], [4.456, 5.059, 8.058], [0.149, 0.181, 3.369]], "B": [[1.848, 6.254, 0.195], [10.904, 4.892, 7.483], [10.893, 2.147, 9.955], [8.967, 1.092, 8.783], [9.09, 9.836, 2.265], [5.811, 6.806, 6.41], [3.486, 6.013, 2.277], [3.025, 8.711, 6.919], [4.747, 0.824, 9.556], [2.593, 10.5, 2.032], [0.918, 2.897, 4.381], [6.629, 4.799, 9.297], [2.502, 7.162, 8.944]], "O": [[7.746, 4.399, 8.695], [6.852, 6.065, 10.082], [0.768, 10.314, 7.338], [3.582, 1.376, 9.663], [8.501, 7.444, 8.312], [1.959, 7.188, 10.166], [7.883, 7.119, 1.28], [10.833, 6.198, 7.895], [4.864, 6.274, 5.604], [10.779, 8.554, 9.049], [0.462, 1.817, 3.765], [0.205, 10.168, 4.765], [7.828, 1.581, 4.689], [6.258, 10.753, 6.098], [2.926, 7.988, 5.812], [0.38, 4.154, 4.068], [3.713, 3.891, 7.057], [7.422, 3.734, 6.141], [9.802, 4.18, 7.112], [1.121, 4.29, 7.431], [6.189, 3.525, 3.773], [3.862, 9.77, 7.059], [8.206, 0.113, 9.33], [2.249, 8.375, 8.132], [5.826, 6.419, 7.743], [2.647, 6.412, 1.258], [5.459, 0.445, 8.445], [5.497, 8.782, 4.049], [1.013, 1.949, 10.665], [10.304, 3.398, 10.016], [1.921, 2.869, 5.331], [9.296, 5.509, 10.999], [2.361, 5.468, 5.46], [3.293, 0.393, 1.075], [6.995, 8.702, 10.353], [5.408, 4.295, 9.284], [3.308, 6.282, 8.416], [4.379, 5.042, 2.13], [10.284, 1.176, 9.208], [10.334, 3.759, 1.644], [7.977, 9.646, 4.482], [10.253, 8.362, 6.493], [6.112, 9.153, 8.275], [3.372, 6.787, 3.436], [5.529, 8.442, 1.485], [5.485, 10.909, 2.365], [6.705, 7.759, 6.06], [0.901, 5.284, 0.094], [8.763, 3.868, 3.856], [9.695, 8.583, 2.52], [9.893, 5.973, 2.846], [9.646, 10.99, 2.512], [7.688, 7.198, 3.771], [9.277, 10.844, 6.528], [5.153, 2.401, 1.361], [5.52, 0.317, 10.699], [7.035, 4.552, 1.232], [3.339, 9.533, 2.638], [1.323, 10.724, 2.141], [8.398, 2.02, 7.94], [1.725, 10.266, 9.914], [7.861, 9.739, 1.575]], "Si": [[10.587, 9.963, 6.207], [2.299, 4.089, 6.331], [1.009, 9.53, 8.719], [7.502, 3.133, 4.592], [7.039, 8.544, 0.941], [5.384, 10.253, 7.275], [4.942, 9.399, 2.688], [8.931, 7.211, 2.762], [10.024, 7.609, 7.916], [8.364, 3.55, 7.441], [7.769, 5.652, 0.405], [4.926, 0.872, 1.213], [6.995, 8.423, 4.605], [10.531, 4.462, 0.203], [3.367, 6.613, 5.024], [10.086, 4.349, 3.138]]}}, "run_times": ["melt and quench on the learned potential PET-MAD-S 1.6 (with VASP's single points, to correct its pressure), 6 runs (98 to 103 atoms): 4,295 to 6,177 s each on 4 vCPUs (AMD EPYC, Intel Xeon).", "r²SCAN+rVV10 relaxation in VASP, 6 runs (98 to 103 atoms): 375 to 843 s each on 16 vCPUs (AMD EPYC, Intel Xeon).", "r²SCAN response to a field in VASP, 4 runs (98 atoms): 517 to 1,448 s each on 16 vCPUs (AMD EPYC, Intel Xeon).", "r²SCAN response to a field in VASP (again, by damped steps, as the Born charges had missed their sum rule), 3 runs (98 atoms): 1,721 to 3,617 s each on 16 vCPUs (AMD EPYC).", "r²SCAN+rVV10 force constants in VASP, 4 runs (98 atoms): 549 to 908 s each on 16 vCPUs (AMD EPYC).", "r²SCAN+rVV10 elastic constants in VASP, 6 runs (98 to 103 atoms): 648 to 1,411 s each on 16 vCPUs (AMD EPYC, Intel Xeon).", "HSE06 levels in VASP, 4 runs (98 atoms): 121 to 149 s each on 16 vCPUs (AMD EPYC, Intel Xeon).", "r²SCAN optical spectrum in VASP, 4 runs (98 atoms): 313 to 621 s each on 16 vCPUs (AMD EPYC, Intel Xeon)."]}